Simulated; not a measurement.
{"formula": "La6GeTe5", "space_group": "C2/m", "property": "relaxed structure and formation energy", "method": {"name": "r²SCAN+rVV10", "program": "dft"}, "notes": ["A learned potential took the relaxation's first steps, and DFT finished it. No distortion of lower symmetry was looked for, except any that an order of spins or orbitals brings, so the crystal may be unstable against one.", "The values with spin–orbit coupling rest on a further run, with no atom moved. All the others leave it out.", "The hull is built from a list of measured and predicted phases of these elements, in the same method. Most of those were relaxed by a learned potential and then loosely by DFT, which in a few left the potential's cell as it was.", "The states at the Fermi level are averaged over about 0.1 eV.", "A label such as La1 counts that element's sites, in the structure's order.", "The formation energy is relative to double hcp La, diamond Ge and trigonal Te.", "Our list of phases has no other structure of this formula, so none was compared."], "structure": {"cell": {"a": 7.882, "b": 13.653, "c": 7.883, "beta": 109.39}, "sites": [["La", "4i", 0.2342, 0, 0.7591], ["La", "8j", 0.236, 0.1576, 0.2365], ["Ge", "2a", 0, 0, 0], ["Te", "2d", 0, 0.5, 0.5], ["Te", "4g", 0, 0.3344, 0], ["Te", "4h", 0, 0.1729, 0.5]], "relaxed_in": "r²SCAN+rVV10", "before_relaxation": {"source": "a calculated one from the Alexandria database", "space_group": "C2/m", "cell": {"a": 7.911, "b": 13.678, "c": 7.914, "beta": 109.37}, "sites": [["La", "4i", 0.2342, 0, 0.7591], ["La", "8j", 0.2363, 0.158, 0.2367], ["Ge", "2a", 0, 0, 0], ["Te", "2d", 0, 0.5, 0.5], ["Te", "4g", 0, 0.3345, 0], ["Te", "4h", 0, 0.1728, 0.5]]}}, "values": {"formation_energy_eV_per_atom": -1.763, "energy_above_hull_meV_per_atom": 0, "cohesive_energy_eV_per_atom": 5.26, "band_gap_eV": 0.0, "states_at_fermi_level_per_eV_per_atom": 0.52, "unenhanced_sommerfeld_coefficient_mJ_per_K2_per_mol_of_atoms": 1.23, "density_g_per_cm3": 6.41, "volume_Å3_per_atom": 33.34, "magnetic_order": "none", "formation_energy_with_spin_orbit_eV_per_atom": -1.758, "band_gap_with_spin_orbit_eV": 0.0, "states_at_fermi_level_with_spin_orbit_per_eV_per_atom": 0.52, "dimensions_of_bonding": 3, "is_polar": false, "nearest_neighbours_Å": {"La–Ge": 3.04, "La–Te": 3.22}, "neighbours": {"La1": "1 Ge at 3.06 Å and 5 Te (2 at 3.24, 2 at 3.26 and 1 at 3.38 Å)", "La2": "1 Ge at 3.04 Å and 5 Te (2 at 3.22, 2 at 3.23 and 1 at 3.34 Å)", "Ge": "6 La (4 at 3.04 and 2 at 3.06 Å) [octahedron]", "Te1": "6 La (4 at 3.23 and 2 at 3.38 Å)", "Te2": "6 La (2 at 3.22, 2 at 3.23 and 2 at 3.24 Å)", "Te3": "6 La (2 at 3.22, 2 at 3.26 and 2 at 3.34 Å)"}, "lowest_mixture_of_other_formulas": [{"formula": "La4GeTe3", "space_group": "Cmmm", "share_of_atoms": 0.667, "formation_energy_eV_per_atom": -1.708, "structure_is_from": "OQMD"}, {"formula": "LaTe", "space_group": "Fm-3m", "share_of_atoms": 0.333, "formation_energy_eV_per_atom": -1.842, "structure_is_from": "the Materials Project"}], "energy_above_that_mixture_meV_per_atom": -11}, "notes_on_the_results": {"notes": ["Through its 5 Te, each La shares edges with 8 La, and corners with 9 La (La–Te–La 83 to 180°). That count leaves out Ge.", "The relaxed crystal is itself among the listed phases, one from Alexandria.", "No lower state came from starting with parallel or opposed spins."], "on_the_method": {"known_error": "On compounds with a large volume per atom in our tests, it missed measured formation enthalpies by 0.06 eV per atom and volumes by 1.7% on average. Its competing phases and elements may have used any of our builds. Put on one zero, their energies agreed within 0.13 meV per atom in nine of ten, but about one magnetic run in fifty ended in another state."}}, "run_times": {"relaxation_and_ground_state": ["The learned potential PET-MAD, first guess at the structure, which DFT may not use (12 atoms): 13 s on 4 vCPUs (AMD EPYC).", "r²SCAN+rVV10 single point (12 atoms, 3×3×3 k-mesh, spin-polarised): 30 s on 4 vCPUs (AMD EPYC).", "r²SCAN+rVV10 single point, 11 runs: from 9 s (12 atoms, 96 k-points, light settings) to 27 s (12 atoms, 84 k-points, spin-polarised, light settings) on 16 vCPUs (AMD EPYC), summing to 3.1 min.", "r²SCAN+rVV10 relaxation, 2 runs (12 atoms, 4 steps): 19 s (96 k-points) and 32 s (252 k-points) on 16 vCPUs (AMD EPYC).", "r²SCAN+rVV10 single point with band energies (12 atoms, 5×5×5 k-mesh, bands at 186 k-points): 32 s on 16 vCPUs (AMD EPYC).", "r²SCAN+rVV10 single point with density of states (12 atoms, 60 k-points, 480-point k-mesh for the density of states): 18 s on 16 vCPUs (AMD EPYC).", "r²SCAN+rVV10+SOC single point with density of states (12 atoms, 60 k-points, 480-point k-mesh for the density of states): 96 s on 16 vCPUs (AMD EPYC).", "Together these used 1.8 vCPU-hours."]}}